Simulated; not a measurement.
{"material": "amorphous Ge₃₂Sb₁₅Te₅₃", "family": "selector and phase-change alloys", "design": {"base": "Te", "second": "Sb", "second_percent": 15, "third": "Ge", "third_percent": 32, "fourth": null, "fourth_percent": 0}, "nominal_atomic_percent": {"Ge": 32.0, "Sb": 15.0, "Te": 53.0}, "method": "One cell of this glass, which learned potentials quenched from the melt and DFT then relaxed. One cell's values scatter about the glass's. The melts were cooled under a load, which was chosen to bring six trial glasses near their measured densities. So fast a quench leaves more disorder than a real glass has, and the composition may really crystallise or unmix. The cells were relaxed in r²SCAN+rVV10 at one k-point, without spin, first by VASP and then more tightly by our DFT code, which moved this cell's atoms by up to 0.70 Å. The density, the neighbours, the spectrum and HSE06's levels are our DFT code's, of the cells as it left them. The moduli, the formation energy and any dielectric constant are VASP's, of the cells as VASP had left them. A cell counts as relaxed if no force is over 0.15 eV/Å. A learned potential proposes how the ions follow a strain or a field, and directions in which it slides are pinned. That can leave one cell's modulus a fifth too high. The moduli are Voigt's averages, an upper bound. Neighbours are counted within 0.4 Å of the sum of their covalent radii but not across four-membered rings, and their means are over the atoms. The mean bond length averages each kind of bond's median. The formation energy is from the elements' crystals and molecules, whose runs had their own cutoff and k-meshes, with no correction. The electrons' responses are plain r²SCAN's. The spectrum is our DFT code's, of independent electrons on a 2×2×2 mesh, with the empty bands raised by HSE06's shift. Tauc's line is fitted where α is 100,000 to 400,000 per cm. The index is at 1550 nm, from that spectrum alone. The index leaves out the defects' absorption, below the Tauc gap or under 0.25 eV in r²SCAN. A nearly gapless cell's index can be a fifth from the others'. In plain r²SCAN this cell's gap is 0.51 eV at Γ, but 0.34 eV on the spectrum's mesh, so a gap at Γ overstates its band gap.", "check_against_measurements": {"summary": "Against measurements on chalcogenide films and glasses, this method's mean error, and its root-mean-square error in a change, were: density 3% low and 4% (32 cases, and 1 with no value); Young's modulus 14% low and 20% (32 cases); index 7% high and 11% (18 cases); dielectric constant κ 4% high and 24% (8 cases, and 2 with no value); Tauc gap 22% low and 29% (27 cases). Over amorphous materials of all sorts, they were 1% high and 2% for 50 bond lengths, and 1% high and 13% for 53 coordination numbers. Between like materials the Tauc gap did no better than predicting no change. There were too few cases to judge dielectric constant κ. No formation energy or thermal conductivity was compared. The check didn't have our DFT code's relaxation, spectra and levels, so the errors with those are untested.", "properties": {"density": {"bar": "met", "least_change_taken_as_resolved": "10%"}, "Young's modulus": {"bar": "missed, with an error in a change of 20%, against a bar of 13% and 44% for predicting no change", "least_change_taken_as_resolved": "22%"}, "refractive index": {"bar": "missed, with an error in a change of 11%, against a bar of 3.5% and 22% for predicting no change", "least_change_taken_as_resolved": "13%"}, "mean bond length": {"bar": "missed, with an error in a change of 2.7% among films, against a bar of 2% and 22% for predicting no change", "least_change_taken_as_resolved": "4%"}, "mean coordination number": {"bar": "missed, with an error in a change of 13% (15% among films), against a bar of 10% and 69% for predicting no change", "least_change_taken_as_resolved": "17%"}}, "failed": {"Tauc gap, between like materials": "an error in a change of 29%, against a bar of 9% and 24% for predicting no change"}}, "atoms_in_the_cell": {"Ge": 31, "Sb": 14, "Te": 51}, "density_g_per_cm3": 5.532, "youngs_modulus_gpa": null, "mean_coordination": 2.917, "mean_bond_length_angstrom": 2.728, "formation_energy_ev_per_atom": 0.051, "refractive_index": null, "tauc_gap_ev": 0.638, "bulk_modulus_gpa": null, "shear_modulus_gpa": null, "hse06_gap_between_levels_at_gamma_ev": 0.769, "failures": ["It gave no response to a field. As VASP had left it, its gap in r²SCAN is under 0.25 eV, which is too narrow for a finite field."], "structure_from_the_learned_potential": {"cubic_cell_side_angstrom": 14.508, "positions_angstrom": {"Ge": [[0.07, 14.226, 3.342], [8.58, 0.769, 13.184], [0.625, 1.067, 7.243], [12.176, 3.626, 7.926], [8.304, 13.804, 0.751], [8.71, 4.775, 1.058], [2.774, 3.304, 6.006], [12.644, 12.678, 13.414], [9.584, 1.177, 7.11], [7.625, 4.482, 8.316], [2.645, 1.854, 3.997], [0.428, 13.664, 13.016], [4.829, 4.676, 5.55], [9.764, 4.111, 4.837], [1.399, 2.715, 11.302], [9.469, 11.894, 7.236], [4.014, 5.698, 10.125], [12.792, 7.052, 5.124], [0.547, 13.559, 8.809], [0.656, 6.601, 12.491], [1.796, 13.491, 10.931], [7.075, 12.569, 7.611], [5.41, 6.193, 3.597], [13.293, 7.729, 1.386], [1.086, 8.088, 2.047], [7.298, 6.93, 7.74], [8.841, 14.238, 4.981], [1.391, 10.392, 9.231], [0.819, 10.307, 13.215], [7.577, 13.444, 11.737], [14.094, 5.007, 4.321]], "Sb": [[4.224, 0.143, 14.006], [3.871, 3.509, 0.761], [11.73, 1.77, 2.006], [8.662, 8.146, 5.754], [6.563, 10.088, 5.09], [1.62, 8.947, 5.759], [12.733, 10.987, 3.941], [11.277, 6.278, 12.678], [5.659, 12.114, 13.189], [7.534, 8.836, 9.638], [8.244, 10.335, 13.446], [7.345, 5.853, 12.338], [12.305, 2.504, 13.719], [13.16, 7.263, 9.272]], "Te": [[9.364, 6.611, 10.482], [9.416, 11.653, 11.264], [6.079, 2.34, 13.871], [13.563, 11.542, 9.623], [1.236, 10.414, 3.302], [5.251, 7.786, 11.428], [2.588, 13.752, 3.937], [3.534, 0.906, 11.234], [6.249, 13.746, 5.427], [6.788, 3.08, 6.271], [0.729, 1.66, 13.748], [13.256, 9.368, 6.399], [11.2, 0.223, 12.415], [12.696, 8.754, 11.65], [9.105, 7.309, 0.024], [10.966, 5.897, 6.654], [10.901, 13.705, 8.363], [6.647, 14.341, 9.446], [9.628, 3.749, 13.158], [1.911, 6.056, 3.431], [9.725, 3.126, 9.228], [9.703, 11.591, 0.98], [9.695, 11.622, 4.613], [5.134, 5.992, 0.986], [10.069, 9.591, 8.205], [7.974, 6.374, 3.636], [5.035, 2.304, 3.133], [4.745, 6.711, 7.295], [3.116, 11.213, 11.009], [2.164, 11.44, 6.945], [5.938, 12.895, 1.452], [5.616, 10.382, 7.809], [8.784, 1.062, 2.636], [11.083, 4.551, 2.452], [13.311, 4.881, 10.761], [12.855, 9.878, 0.122], [11.348, 7.955, 3.108], [1.892, 12.349, 0.204], [12.724, 13.284, 1.599], [0.18, 2.332, 2.967], [4.478, 8.649, 3.88], [6.087, 3.871, 10.348], [2.336, 8.35, 14.292], [3.214, 1.698, 7.959], [13.676, 5.517, 0.081], [13.641, 1.254, 9.551], [13.211, 13.403, 5.392], [0.582, 4.517, 6.762], [2.793, 4.78, 12.555], [1.47, 7.791, 9.178], [11.643, 2.115, 5.67]]}}, "structure_relaxed_by_dft": {"cubic_cell_side_angstrom": 14.645, "positions_angstrom": {"Ge": [[0.077, 14.42, 3.352], [8.576, 0.543, 13.216], [0.765, 1.228, 7.337], [12.18, 3.993, 7.837], [8.447, 13.893, 0.764], [8.702, 5.193, 0.892], [2.923, 3.301, 6.057], [12.702, 12.789, 13.58], [9.681, 1.233, 7.295], [7.821, 4.688, 8.323], [2.723, 1.842, 4.055], [0.352, 13.745, 13.111], [5.023, 4.45, 5.273], [9.726, 4.218, 4.716], [1.366, 2.739, 11.394], [9.63, 11.997, 7.46], [4.026, 5.66, 9.878], [12.928, 7.076, 5.246], [0.6, 13.767, 8.847], [0.804, 6.657, 12.718], [1.729, 13.609, 11.037], [7.251, 12.647, 7.744], [5.507, 6.245, 3.562], [13.503, 7.833, 1.37], [1.139, 8.151, 2.088], [7.259, 7.101, 7.754], [9.161, 14.401, 5.094], [1.401, 10.533, 9.302], [0.837, 10.394, 13.324], [7.666, 13.13, 12.09], [14.233, 4.957, 4.451]], "Sb": [[4.201, 0.084, 14.097], [3.833, 3.6, 0.595], [11.788, 1.872, 2.05], [8.597, 8.361, 5.759], [6.409, 10.226, 5.042], [1.424, 8.977, 5.86], [12.785, 11.229, 4.197], [11.525, 6.288, 12.696], [5.501, 12.218, 13.454], [7.488, 8.998, 9.689], [8.095, 10.077, 14.263], [7.255, 5.789, 12.193], [12.154, 2.498, 13.816], [13.427, 7.154, 9.324]], "Te": [[9.391, 6.841, 10.67], [9.222, 10.991, 11.846], [6.085, 2.289, 13.982], [13.706, 11.719, 9.578], [1.18, 10.465, 3.399], [5.185, 7.728, 11.281], [2.612, 13.904, 3.921], [3.473, 0.889, 11.381], [6.532, 13.921, 5.568], [7.068, 3.164, 6.325], [0.493, 1.637, 13.768], [13.241, 9.447, 6.541], [11.214, 0.192, 12.466], [12.908, 8.696, 11.675], [9.734, 7.748, 0.052], [10.809, 6.064, 6.528], [11.097, 13.853, 8.478], [6.802, 14.178, 9.788], [9.514, 3.84, 13.277], [1.884, 6.077, 3.477], [9.926, 3.356, 9.295], [9.825, 11.7, 1.222], [9.816, 11.709, 4.824], [5.13, 6.057, 0.97], [10.15, 9.672, 8.423], [8.067, 6.608, 3.598], [5.106, 2.426, 3.18], [4.761, 6.575, 7.284], [3.135, 11.358, 11.088], [2.176, 11.435, 6.959], [6.05, 13.091, 1.507], [5.66, 10.546, 7.823], [8.974, 1.075, 2.654], [11.072, 4.667, 2.283], [13.623, 4.874, 10.981], [13.033, 9.967, 0.047], [11.65, 8.091, 3.189], [1.844, 12.455, 0.202], [12.806, 13.457, 1.648], [0.367, 2.38, 2.855], [4.441, 8.607, 3.961], [6.187, 3.916, 10.286], [2.397, 8.485, 14.485], [3.387, 1.841, 8.114], [13.9, 5.582, 0.089], [13.866, 1.316, 9.569], [13.347, 13.718, 5.475], [0.785, 4.586, 6.84], [2.867, 4.739, 12.702], [1.538, 7.925, 9.187], [11.672, 2.296, 5.765]]}}, "structure_as_vasp_had_left_it": {"cubic_cell_side_angstrom": 14.643, "positions_angstrom": {"Ge": [[0.11, 14.337, 3.336], [8.613, 0.839, 13.178], [0.737, 1.093, 7.286], [12.243, 3.794, 7.924], [8.364, 14.114, 0.692], [8.763, 4.949, 1.029], [2.864, 3.298, 6.047], [12.704, 12.786, 13.54], [9.635, 1.16, 7.328], [7.769, 4.618, 8.415], [2.73, 1.873, 4.019], [0.368, 13.757, 13.099], [4.948, 4.613, 5.523], [9.782, 4.112, 4.816], [1.375, 2.7, 11.209], [9.586, 11.971, 7.384], [4.105, 5.753, 10.258], [12.896, 7.029, 5.215], [0.599, 13.691, 8.842], [0.707, 6.648, 12.678], [1.754, 13.574, 11.03], [7.208, 12.705, 7.657], [5.465, 6.186, 3.609], [13.43, 7.818, 1.408], [1.088, 8.168, 2.088], [7.323, 7.039, 7.813], [9.128, 14.373, 5.052], [1.391, 10.472, 9.351], [0.78, 10.434, 13.329], [7.593, 13.552, 11.833], [14.23, 4.941, 4.414]], "Sb": [[4.182, 0.16, 14.085], [3.838, 3.617, 0.693], [11.854, 1.828, 2.07], [8.71, 8.208, 5.779], [6.529, 10.134, 5.171], [1.463, 8.949, 5.856], [12.77, 11.183, 4.156], [11.44, 6.257, 12.813], [5.645, 12.276, 13.343], [7.588, 8.975, 9.738], [8.13, 10.495, 13.758], [7.435, 5.877, 12.412], [12.321, 2.473, 13.827], [13.345, 7.186, 9.375]], "Te": [[9.483, 6.771, 10.657], [9.288, 11.545, 11.431], [6.037, 2.399, 13.942], [13.695, 11.664, 9.634], [1.232, 10.461, 3.413], [5.359, 7.83, 11.582], [2.65, 13.927, 4.042], [3.499, 0.867, 11.286], [6.488, 13.848, 5.404], [6.992, 3.172, 6.347], [0.624, 1.67, 13.678], [13.271, 9.389, 6.506], [11.274, 0.224, 12.45], [12.808, 8.748, 11.754], [9.454, 7.431, 14.632], [10.898, 5.949, 6.638], [11.071, 13.773, 8.474], [6.772, 14.506, 9.457], [9.703, 3.757, 13.255], [1.877, 6.108, 3.475], [9.89, 3.239, 9.317], [9.715, 11.855, 1.002], [9.823, 11.667, 4.727], [5.056, 6.128, 1.005], [10.134, 9.616, 8.296], [8.039, 6.388, 3.65], [5.101, 2.427, 3.103], [4.783, 6.605, 7.398], [3.112, 11.292, 11.156], [2.189, 11.403, 7.023], [5.983, 13.229, 1.414], [5.708, 10.534, 7.933], [8.958, 1.156, 2.688], [11.149, 4.604, 2.388], [13.578, 4.877, 10.95], [12.909, 9.937, 0.067], [11.525, 8.028, 3.187], [1.859, 12.484, 0.201], [12.766, 13.394, 1.642], [0.32, 2.316, 2.817], [4.529, 8.612, 4.004], [6.229, 3.943, 10.474], [2.315, 8.49, 14.463], [3.334, 1.734, 8.032], [13.863, 5.559, 0.135], [13.863, 1.261, 9.58], [13.37, 13.62, 5.468], [0.741, 4.621, 6.831], [2.786, 4.756, 12.677], [1.495, 7.871, 9.282], [11.694, 2.152, 5.808]]}}, "notes_on_the_results": {"why_null": "Values of refractive_index that aren't known to be sound are left out. Values of youngs_modulus_gpa, bulk_modulus_gpa and shear_modulus_gpa that aren't known to be sound are left out."}, "run_times": ["melt and quench on a learned NEP in LAMMPS, and an anneal on PET-MAD-S 1.6, 6 runs (96 to 102 atoms): 663 to 1,379 s each on 4 vCPUs (AMD EPYC, Intel Xeon).", "r²SCAN+rVV10 relaxation in our DFT code, 6 runs (96 to 102 atoms): 69 to 201 s each on 8 vCPUs (AMD EPYC, Intel Xeon).", "r²SCAN optical spectrum and HSE06 levels in our DFT code, 6 runs (96 to 102 atoms): 118 to 202 s each on 16 vCPUs (AMD EPYC, Intel Xeon)."]}